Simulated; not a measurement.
{"property": "adsorption energy", "adsorbate": "B2H6", "adsorbate_name": "diborane", "adsorbate_formula": "H6B2", "surface": "TiN(111), with a full layer of O in the places of the next N, and H on one O in three", "series": ["Adsorption of B2H6 on the metals, nitrides and oxides that meet in selective deposition, changing the surface", "Adsorption of B2H6 on TiN(111), changing how the surface is ended"], "definition": "The energy of the slab with one adsorbate, less those of the relaxed clean slab and the free adsorbate, so that a negative one means binding. It has no zero-point, thermal or spin–orbit term.", "method": "Plane-wave PAW DFT, with a dipole correction and Gaussian smearing of 0.2 eV, extrapolated to none. r²SCAN+rVV10 relaxed the slabs at a cutoff of 570 eV with a shifted 2×2 mesh, and their energies are single points with a shifted 3×3 mesh. rev-vdW-DF2 and vdW-DF2 each relaxed the lowest structure and its references again, with no search of its own (so a looser form may be lower in it) and with the slab scaled to its own lattice, at 510 eV (570 for vdW-DF2). The free adsorbate is in a box, at Γ with 0.01 eV of smearing. The DFT code's cutoffs are the middle of a smooth edge, and its single points have its search for lower electronic states. The slab's runs have no spin.", "slab": "The slab was cut from the bulk crystal, with 7 atomic layers, of which 4 are Ti. The lowest 3 are held at the bulk's places. A held layer of O covers its back. Its cell has 48 Ti, 36 N, 24 O and 4 H, and one adsorbate on one side, which is 1.08 per nm².", "search": "The learned potential PET-MAD with D3 and another learned potential proposed poses from 240 starts and 48 further moves. DFT took a few steps in 10 trials, and went on to relax 4. The search was for the whole molecule, and didn't look for its reactions, whose products may lie much lower. Starts were put in contact, so a barrier may lie between the gas and a structure here.", "known_errors": "This sort of face wasn't checked against measurements. On others r²SCAN+rVV10 mostly bound small adsorbates too strongly, with mean errors of 23% for atoms, radicals and CO on bare metals, 31% for other molecules there and 41% on bare conducting compounds. Against the RPA on its own structures, on Cu, Ru, Mo and TiN, r²SCAN+rVV10 bound molecules more strongly by 0.42 eV on average (44%, in 38 cases), and atoms and radicals by 0.45 eV (12%, in 17). rev-vdW-DF2 did so by 21% and 13%. In 70 random cases, two searches that were at least as thorough as this one differed by over 0.05 eV in five (by up to 1.2 eV, or about 50%), and in a sixth only one of them found a minimum with the molecule whole. So a lower structure is missed in a few per cent or more. In 25 cases, 1.3 to 2 times the area moved the energy by 0.02 eV on average (1%), and 0.19 at most. On ten metallic faces two more held layers moved CO's and O's energies by 0.06 eV on average (2%), and by 0.13 at most.", "notes": ["The full, ordered layer is an idealised ending."], "adsorption_energy_eV": {"r²SCAN+rVV10": -0.39, "rev-vdW-DF2": -0.36, "vdW-DF2": -0.34}, "agreement": "The 3 functionals agree on the sign. They span 0.05 eV, or 13% of r²SCAN+rVV10's value.", "in_r²SCAN+rVV10": {"geometry": {"about": "A bond here is a distance within 0.4 Å of the sum of two covalent radii, or 0.3 Å with H.", "binding": "No atom of it is within bonding distance of the surface, and it has no ordinary hydrogen bond.", "pair_that_comes_nearest_to_a_bond_ang": {"adsorbate H to surface Ti": 3.12}, "height_of_its_lowest_B_over_the_outermost_O_ang": 2.82, "its_most_changed_bonds_free_and_adsorbed_ang": {"B–H": [[1.313, 1.319], [1.313, 1.318], [1.188, 1.192], [1.188, 1.192]]}, "largest_move_in_the_slab_but_for_H_ang": {"Ti": 0.02}, "shortest_distance_to_its_periodic_images_ang": 6.82}, "parts_of_the_energy_eV": {"straining_the_slab": 0.0, "straining_the_adsorbate": 0.0, "joining_the_two_in_those_shapes": -0.39}, "rVV10's_term_within_the_whole_eV": -0.21, "bader_charges_e": {"net_on_the_adsorbate's_atoms": -0.01}, "dipole_of_the_free_adsorbate_debye": 0.0, "work_function_clean_and_covered_eV": [3.53, 3.7], "d_band_centre_of_the_clean_site_from_the_fermi_level_eV": {"Ti": 0.76}, "structure": {"about": "In Å, from the slab's nearest atom, with z along the outward normal.", "cell_ang": [[10.347, 0.0, 0.0], [-5.174, 8.961, 0.0], [0.0, 0.0, 31.0]], "adsorbate": ["B -0.28 2.29 1.78", "H 0.72 1.67 1.57", "H -1.16 2.05 0.83", "H -0.25 3.46 1.99", "B -1.80 1.43 1.79", "H -2.82 2.00 2.00", "H -0.95 1.71 2.75", "H -1.79 0.25 1.58"], "nearest_atoms_of_the_slab": ["H 0.00 0.00 0.00", "O 0.00 2.99 -1.08", "O -2.58 1.50 -1.08", "H -2.59 4.48 0.00", "O 0.00 0.00 -0.96", "Ti -1.68 2.93 -2.12", "O 2.59 1.50 -1.08", "O -2.58 -1.49 -1.08", "O -2.58 4.48 -0.96", "H 2.57 4.47 0.00", "Ti 0.91 1.57 -2.09", "Ti -1.80 0.01 -2.10", "H -5.16 0.01 0.00"]}}, "as_the_other_functionals_relaxed_it": {"rev-vdW-DF2": {"lattice_longer_by_percent": 0.1, "distance_from_its_H_to_Ti_ang": 3.14}, "vdW-DF2": {"lattice_longer_by_percent": 2.5, "distance_from_its_H_to_Ti_ang": 3.28}}, "orbital_levels_from_the_vacuum_eV": {"about": "An empty level within 1.2 eV of the vacuum is left out.", "r²SCAN+rVV10": {"free_adsorbate": {"highest_filled": -8.14, "lowest_empty": -1.6}}}, "runs_below": "They are those on the slab with its adsorbate, and any that ran out of memory. The references' had like inputs, and are left out with their warnings. The first steps were stopped after six on purpose, which the DFT code can call a failure.", "run_times": ["relaxations with a learned potential, and not DFT (120 atoms): 35 s on one shared H100.", "search for poses with the learned potential PET-MAD-S 1.6.0 and D3 (120 atoms): 951 s on 16 vCPUs (AMD EPYC).", "r²SCAN+rVV10 first steps from several poses in the DFT code, 3 runs (120 atoms): 717 to 961 s each on 8 vCPUs (AMD EPYC, Intel Xeon).", "r²SCAN+rVV10 relaxation, 3 runs (120 atoms): 104 to 565 s each on 8 vCPUs (AMD EPYC).", "run in the DFT code that needed more memory, 2 runs: 444 to 633 s each on 8 vCPUs (AMD EPYC).", "r²SCAN+rVV10 single point (120 atoms): 452 s on 16 vCPUs (AMD EPYC).", "r²SCAN+rVV10 single point (120 atoms): 447 s on 8 vCPUs (AMD EPYC).", "rev-vdW-DF2 relaxation (120 atoms): 860 s on 8 vCPUs (Intel Xeon).", "rev-vdW-DF2 single point (120 atoms): 138 s on 8 vCPUs (AMD EPYC).", "vdW-DF2 relaxation (120 atoms): 1,601 s on 8 vCPUs (Intel Xeon).", "vdW-DF2 single point (120 atoms): 305 s on 8 vCPUs (Intel Xeon)."]}